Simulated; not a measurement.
{"formula": "Bi6RuO12", "space_group": "P-1", "property": "magnetic moments under pressure", "method": {"name": "r²SCAN, from cells of slightly less and more volume with the shape and atoms relaxed, at 0 K", "program": "dft", "known_error": "In our tests of r²SCAN on three strongly magnetic metals, the net moment's fall with pressure was within 12% of the measured one in two of them, but three times too small in YFe₂, and in 29 crystals whose d ln m/d ln V was 1 or more, another meta-GGA found no magnetic order in half, and typically differed by a factor of two in the rest."}, "notes": ["The values leave out spin–orbit coupling.", "The remaining notes are on the crystal's structure and ground state.", "Without a U, r²SCAN can turn an insulating oxide or halide with moments into a metal.", "The magnetic orders were compared without spin–orbit coupling, which is strong on Ru, and can change which is lowest.", "r²SCAN can give a metal moments that are too large, or that the real one lacks, and can choose the wrong order."], "caution": "The crystal's structure or ground state is in some doubt; see the notes after the results.", "values": {"log_moment_slope_with_log_volume": -0.09, "hydrostatic_bulk_modulus_GPa": 79.3}, "structure": {"cell": {"a": 6.677, "b": 6.686, "c": 6.745, "alpha": 98.69, "beta": 101.7, "gamma": 100.14}, "sites": [["Bi", "2i", 0.1476, 0.5865, 0.2908], ["Bi", "2i", 0.2913, 0.143, 0.5837], ["Bi", "2i", 0.4176, 0.7076, 0.8532], ["Ru", "1a", 0, 0, 0], ["O", "2i", 0.0144, 0.7153, 0.935], ["O", "2i", 0.0717, 0.977, 0.2894], ["O", "2i", 0.1748, 0.4159, 0.5426], ["O", "2i", 0.2948, 0.0683, 0.9898], ["O", "2i", 0.4255, 0.5514, 0.1772], ["O", "2i", 0.4413, 0.8004, 0.5584]], "relaxed_in": "r²SCAN", "starting_structure": "a calculated one from the Alexandria database"}, "ground_state": {"method": "r²SCAN", "program": "dft", "energy_above_hull_meV_per_atom": 25, "magnetic_order": "antiferromagnetic"}, "notes_on_the_results": {"notes": ["With 2% less and more volume (steps of 0.02 in ln V), and the shape and atoms relaxed, in the same magnetic order, the pressure changes by +1.76 and −1.42 GPa, which is a bulk modulus of 79.3 GPa. Each 1% of volume changes a by 0.37%, b by 0.39% and c by 0.29%, and the angles too.", "The integral of the spin density's size, which is 0.11 μB per atom, changes by +0.15% when squeezed and by −0.21% when stretched, so d ln m/d ln V is −0.09.", "The remaining notes are on the crystal's structure and ground state.", "The crystal's relaxation began in space group R-3 with 19 atoms in the primitive cell, and didn't keep that symmetry.", "Against the structure on which the magnetic orders were first compared, the lowest one's relaxation strains the crystal by up to 1.9% and shifts atoms by up to 0.12 Å."]}, "run_times": {"this_property": ["r²SCAN relaxation in a fixed cell, 11 runs (38 atoms, 192 k-points, spin-polarised): from 3.8 min (3 steps) to 25 min (8 steps) on 16 vCPUs, summing to 2.2 h."]}}